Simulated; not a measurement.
{"formula": "LaMo3(BO3)4", "space_group": "R32", "property": "magnetic ground state among collinear orders", "method": {"name": "r²SCAN+U (U = 2.7 eV on Mo)", "program": "dft", "known_error": "On oxides and halides with a U in our tests, it told rightly whether a magnet has a net moment or is an antiferromagnet in 158 of 184, missed measured ordered moments by 0.3 μB on average, and gave an order to 10 of 11 that really have none. Its competing phases and elements may have used one too. Put on one zero, their energies agreed within 0.13 meV per atom in nine of ten, but about one magnetic run in fifty ended in another state."}, "notes": ["The moments are spins alone, and a site's is that within a sphere whose radius is about 0.4 of its atom's shortest bond. That holds only a third to three quarters of a 4d or 5d ion's spin.", "The gap in r²SCAN+U may be too narrow, but a U on Mo or W can also open a gap in a crystal that is really a metal."], "caution": "Some of these results are doubtful; see the notes after them.", "structure": {"cell": {"a": 9.876, "c": 8.031}, "sites": [["La", "3a", 0, 0, 0], ["Mo", "9d", 0.5529, 0, 0], ["B", "3b", 0, 0, 0.5], ["B", "9e", 0.4443, 0, 0.5], ["O", "9e", 0.5847, 0, 0.5], ["O", "9e", 0.8608, 0, 0.5], ["O", "18f", 0.0231, 0.2149, 0.1783]], "relaxed_in": "r²SCAN+U (U = 2.7 eV on Mo)", "starting_structure": "a calculated one from the Alexandria database"}, "values": {"magnetic_order": "antiferromagnetic", "kind_of_order_is_decided_in_this_method": true, "net_moment_μB_per_formula_unit": 0.0, "site_moments_μB": {"Mo": [1.76, -1.76]}, "list_of_orders": [{"order": "the ground state's order (spins opposed in all of the Mo–Mo pairs at 3.31 Å and 1/3 at 4.61 Å)", "energy_meV_per_magnetic_atom": -15.8}, {"order": "spins opposed in all of the Mo–Mo pairs at 3.31 Å and all at 4.61 Å", "energy_meV_per_magnetic_atom": -14.8}, {"order": "spins opposed in 2/3 of the Mo–Mo pairs at 3.31 Å and 2/3 at 4.61 Å", "energy_meV_per_magnetic_atom": -11.0}, {"order": "spins opposed in 1/3 of the Mo–Mo pairs at 3.31 Å and 1/3 at 4.61 Å", "energy_meV_per_magnetic_atom": -1.9}, {"order": "parallel spins", "energy_meV_per_magnetic_atom": 0}]}, "ground_state": {"method": "r²SCAN+U", "program": "dft", "energy_above_hull_meV_per_atom": 27}, "notes_on_the_results": {"notes": ["By their coarse meshes of k-points, the list's energies can be several meV off.", "Spins are opposed in all of the Mo–Mo pairs at 3.31 Å and in 1/3 at 4.61 Å.", "This is the lowest state found from 15 collinear starts. The list's distances and energies, per Mo, are from rougher runs with fewer k-points, on one structure close to the final one. With the two compared states relaxed and with the full k-points, this state lies 11.2 meV per Mo below parallel spins. The list leaves out further states, from +2.9 up.", "A U works against bonds between atoms of Mo or W, and favours moments in their place: in our tests with r²SCAN, it removed the pairs of MoO₂'s measured structure, and took the real La₂Mo₂O₇ from 9 to 67 meV per atom above the hull. Here such atoms have moments and lie near enough to bond, so those moments, the structure and any gap may be false, and the crystal may seem more stable than it is."]}}